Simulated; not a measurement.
{"formula": "SrCu", "space_group": "R-3m", "property": "one free layer's structure and bands, and the energy to peel it off the crystal", "method": {"name": "r²SCAN+rVV10", "program": "dft", "known_error": "In our tests its exfoliation energies lay within the wide scatter of measurements for three crystals and 35% under the one measurement for a fourth, and of gapless layers only graphene has been compared, whose work function it put 0.3 eV too low."}, "notes": ["The layer's values leave out spin–orbit coupling.", "The layer was relaxed with about 14 Å of vacuum between its images, keeping its symmetry, and wasn't tested for distortions or unstable vibrations. Its cell is converged to about 0.3% by its stress, with any steps made between relaxations in fixed cells.", "The space group and the ground state are the bulk crystal's, as are the sizes of the errors in the later notes, though their warnings about the method hold for the layer too."], "caution": "Some of these results are doubtful; see the notes after them.", "values": {"exfoliation_energy_meV_per_Å2": 46.8, "exfoliation_energy_meV_per_atom": 185, "layer_band_gap_eV": 0.0, "layer_states_at_fermi_level_per_eV_per_atom": 0.65, "layer_work_function_eV": 3.0, "layer_magnetic_order": "none", "layer_thickness_between_outermost_nuclei_Å": 3.92, "layer_strain_when_freed_percent": 0.2, "layer_spacing_in_the_crystal_Å": 7.74, "shortest_contact_between_layers_Å": 4.5}, "structure": {"free_layer": {"layer_group_in_its_standard_setting": "p6/mmm", "cell": {"a": 4.282, "b": 4.282, "gamma": 120.0}, "columns": ["element", "x", "y", "height_Å"], "atoms": [["Sr", 0.0, 0.0, -1.962], ["Sr", 0.0, 0.0, 1.962], ["Cu", 0.3333, 0.6667, 0.0], ["Cu", 0.6667, 0.3333, 0.0]], "relaxed_in": "r²SCAN+rVV10"}, "bulk_crystal": {"cell": {"a": 4.274, "c": 23.223}, "sites": [["Sr", "6c", 0, 0, 0.0857], ["Cu", "6c", 0, 0, 0.3331]], "relaxed_in": "r²SCAN+rVV10", "starting_structure": "a calculated one from the Alexandria database"}}, "ground_state": {"method": "r²SCAN+rVV10", "program": "dft", "energy_above_hull_meV_per_atom": 0, "magnetic_order": "none"}, "notes_on_the_results": {"notes": ["Those differ slightly, which adds to the error of any difference between the runs, and can by itself fail a check.", "The shortest contact between the crystal's layers is Sr–Sr, which may be partly a chemical bond, unlike those in the van der Waals crystals of our tests."]}, "run_times": {"this_property": ["r²SCAN+rVV10 single point (4 atoms, 1,521 k-points): 26 s on 4 vCPUs (AMD EPYC).", "r²SCAN+rVV10 single point (4 atoms, 1,521 k-points): 20 s on 16 vCPUs (AMD EPYC).", "r²SCAN+rVV10 single point, 4 runs (4 atoms, 169 k-points, cell with vacuum): from 12 s to 66 s (spin-polarised) on 4 vCPUs (AMD EPYC), summing to 2.3 min.", "r²SCAN+rVV10 relaxation in a fixed cell, 3 runs (4 atoms, 169 k-points, cell with vacuum, 3 steps): 31 to 48 s each on 4 vCPUs (AMD EPYC), summing to 1.8 min.", "r²SCAN+rVV10 single point with band energies (4 atoms, 169 k-points, bands at 90 k-points, cell with vacuum): 23 s on 4 vCPUs (AMD EPYC).", "Together these used 25 vCPU-minutes."]}}